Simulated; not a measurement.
{"formula": "FeAl6", "space_group": "Cmcm", "property": "core-level shift in X-ray photoemission", "of": {"line": "Al 2p", "reference": "aluminium, in space group 225"}, "method": {"name": "r²SCAN without spin–orbit coupling, with a core electron lifted to the Fermi level on one atom in a supercell of 56 atoms, and the valence electrons relaxed (ΔSCF). Our own script subtracts the reference crystal's result", "program": "VASP 6.6.1", "known_error": "In our tests on 43 lines of metals it missed the measured shifts by 0.3 eV on average, and Pd's and Pt's in intermetallics were about 0.6 too high."}, "notes": ["The sites of Al are numbered as the structure lists them, and a value without a site is the mean over its atoms.", "A positive shift is a higher binding energy than the reference's. The initial-state part is from the level's depth in the ground state, and the screening part is positive where the hole is screened less well than in the reference. Satellites, vibrations and surfaces are left out.", "The level's depth is from the crystal's own cell, and the screening part from two runs of the supercell with the same settings, with the hole and without. There the hole's atom is a species of its own, and the others may have softer PAW files.", "The reference was calculated at its measured structure.", "The remaining notes are on the crystal's structure and ground state.", "r²SCAN puts the magnetic metals Cr, Fe and Co too low in energy beside many of their compounds, so one that has been made can seem unstable, most of all where that element is among its competing phases."], "values": {"binding_energy_from_the_fermi_level_eV": 72.66, "binding_energy_shift_eV": -0.04, "initial_state_part_eV": -0.22, "screening_part_eV": 0.18, "binding_energy_from_the_fermi_level_by_site_eV": {"Al1": 72.51, "Al2": 72.58, "Al3": 72.89}, "binding_energy_shift_by_site_eV": {"Al1": -0.19, "Al2": -0.12, "Al3": 0.19}, "initial_state_part_by_site_eV": {"Al1": -0.4, "Al2": -0.23, "Al3": -0.02}, "screening_part_by_site_eV": {"Al1": 0.21, "Al2": 0.11, "Al3": 0.21}, "counted_from": "the Fermi level", "reference_counted_from": "the Fermi level"}, "structure": {"cell": {"a": 7.38, "b": 6.408, "c": 8.682}, "sites": [["Fe", "4c", 0, 0.0386, 0.25], ["Al", "8e", 0.1767, 0, 0], ["Al", "8f", 0, 0.3524, 0.0984], ["Al", "8g", 0.1819, 0.7088, 0.25]], "relaxed_in": "r²SCAN", "starting_structure": "a calculated one from the Materials Project"}, "ground_state": {"method": "r²SCAN", "program": "our DFT code", "energy_above_hull_meV_per_atom": 6, "magnetic_order": "none"}, "run_times": {"this_property": ["VASP, r²SCAN ground state with its core levels, 2 runs: 12 s (1 atom, 23×23×23 k-mesh) and 4.1 min (14 atoms, 500 k-points) on 16 vCPUs (AMD EPYC).", "VASP, r²SCAN ΔSCF core-level binding energy from a ground state and a core-hole run, 4 runs: from 77 s (27 atoms, 4×4×4 k-mesh) to 18 min (56 atoms, 32 k-points) on 16 vCPUs, summing to 45 min.", "Together these used 13 vCPU-hours.", "Its runs, timed or not, include those on its reference."]}}